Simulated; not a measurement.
{"material": "amorphous SiO₂/largely crystalline HfO₂ with an oxide layer of 75% Ta and 25% Mo", "family": "dipole layers between amorphous silica and largely crystalline hafnia", "design": {"dopant": "Mo", "codopant": "Ta", "share": 75}, "added_cations_1e14_per_cm2": {"Mo": 1.81, "Ta": 5.44}, "method": "Learned potentials made this structure. NEP89 quenched the two films, and PET-MAD relaxed them, and then, with every mass set to 25 u, melted the middle of the stack at 5000 K, held it at 3200 K for 4.5 ps, cooled it to 1400 K in 9 ps and then to 100 K, and relaxed it. r²SCAN at 500 eV (PAW, Γ point, dipole correction) then relaxed it for up to 12 steps, towards 0.12 eV/Å. Atoms tagged 0 stayed where the potentials put them, and those tagged 2 moved as one body. The undoped stacks' and crystalline oxides' values were calculated beforehand in the DFT code, with the same PAW files. A threshold shift is the vacuum step of a blank, which is the same stack with a layer of HfO₂, less this stack's.", "check_against_measurements": "This method missed its check: for six elements, differences between mean shifts were 0.32 V off, where 0.25 was allowed and predicting no change gives 0.44. That supports a large change's direction, and not its size. The other quantities are unchecked. No measured shift was compared for Mo.", "limits": "There is no silicon channel, gate metal or fixed charge, and the layer was put at the interface by hand. The potentials have no explicit long-range electrostatics. PET-MAD's energies favour large dipoles more than r²SCAN's do, so it probably exaggerates differences between layers. The slab's free faces can set its gap. The melt's height is fixed by an assumed volume for each oxide, which the added thickness mostly repeats.", "note": "This is one small glass. Its step scatters from glass to glass by 0.6 to 1.2 V, depending on the layer, so only the mean of many is a prediction. A state's shares are as the DFT code divides it among the atoms, and another division would give other shares.", "zero_of_the_shifts": "The blank only adds HfO₂ to HfO₂, which should shift nothing, yet its vacuum step lies 0.26 ± 0.05 V from that of the stack with no layer, for an unknown cause. So the zero of these shifts is unsure by about that much, and those from the blank were mostly more negative than the measured ones.", "threshold_shift_of_all_cells_V": {"mean": -0.332, "standard_error": 0.071, "cells": 123, "mean_from_the_stack_with_no_layer": -0.061}, "r2SCAN": {"vacuum_step_hafnia_less_silica_eV": -1.962, "slab_gap_eV": 3.036, "highest_filled_state_shares": {"O": 0.96, "Si": 0.01, "Hf": 0.01, "Ta": 0.01, "Mo": 0.0}, "lowest_empty_state_shares": {"O": 0.4, "Si": 0.0, "Hf": 0.04, "Ta": 0.03, "Mo": 0.53}, "threshold_shift_V": 0.335, "largest_force_left_eV_per_angstrom": 0.111, "dopants": {"Mo": {"effective_coordination_number": 3.73, "oxygen_bond_angstrom": 1.765, "share_of_its_oxygens_on_Si": 0.12, "share_of_its_oxygens_on_Hf": 0.38}, "Ta": {"effective_coordination_number": 5.47, "oxygen_bond_angstrom": 1.973, "share_of_its_oxygens_on_Si": 0.23, "share_of_its_oxygens_on_Hf": 0.65}}, "Si_O_Si_bridges": 42, "oxygens_on_one_Si": 12, "O_O_bonds": 0}, "structure_from_the_learned_potentials": {"cell_angstrom": [10.5, 10.5, 30.0], "elements": "O O O Si O Si Si Si O O O O O O Si O Si Si O O O O O O Si O Si O O Si Si Si O Si O O O Si Si O O O O O O O O Si O O O Si O Si O O O O O O Si O Si O Si O Si O Si O Si O O O O O O O Hf O O O O O O Hf Hf Hf O Hf O Hf O O Hf O O O O O O O O O O Hf O O Hf O O O O Hf O Hf Hf O O O O Hf O Hf O O Hf O O O Hf Hf O O Hf Hf Hf Hf O Hf Hf O O Hf O Ta O Ta O O O O Mo O Mo O O O O Ta O O O O O Ta O O O Ta Ta O O", "tags": "10100011111111100111100011000101010111110011101110101110000000100111000011211211212212221111122212121121122211221111222221211221111121222221222111111111111111111111111111111", "positions_angstrom": [[5.066, 10.272, 12.199], [4.009, 0.845, 5.735], [0.792, 2.476, 11.763], [4.506, 9.771, 5.85], [3.148, 3.468, 6.202], [2.521, 4.906, 6.799], [3.577, 4.808, 9.711], [9.5, 2.915, 9.132], [5.744, 1.593, 10.49], [0.595, 2.614, 9.224], [0.471, 9.376, 19.443], [10.004, 9.746, 12.624], [2.208, 4.254, 10.355], [8.088, 8.072, 12.657], [3.218, 4.361, 14.798], [4.399, 2.02, 8.095], [7.486, 9.611, 6.041], [4.476, 2.191, 9.7], [2.766, 3.119, 15.694], [3.0, 1.772, 10.312], [7.663, 10.461, 11.561], [7.993, 0.663, 5.9], [10.472, 0.589, 6.284], [8.596, 8.468, 5.627], [6.143, 0.149, 11.059], [5.988, 7.593, 11.393], [9.773, 7.464, 6.183], [3.448, 8.718, 5.139], [9.188, 4.302, 8.312], [1.68, 2.722, 10.432], [3.411, 1.947, 6.798], [6.599, 7.464, 12.862], [0.634, 7.739, 5.293], [9.871, 3.271, 11.964], [2.069, 1.305, 7.456], [3.722, 9.149, 15.372], [2.004, 6.648, 11.92], [8.743, 9.242, 11.743], [2.198, 8.079, 11.191], [6.649, 5.926, 13.33], [2.666, 6.396, 6.091], [0.243, 10.16, 8.68], [9.146, 8.733, 10.229], [4.751, 3.745, 9.9], [2.303, 4.438, 13.449], [9.349, 5.873, 6.11], [5.859, 9.739, 9.782], [0.716, 9.062, 13.488], [1.118, 8.07, 9.98], [8.902, 1.745, 8.178], [4.798, 4.415, 14.487], [9.834, 4.478, 6.824], [4.17, 6.012, 10.53], [6.216, 5.177, 14.718], [8.937, 2.993, 10.647], [1.863, 9.152, 6.979], [10.144, 7.732, 7.76], [6.03, 9.548, 5.268], [9.42, 3.087, 6.018], [0.948, 4.583, 6.973], [9.185, 1.55, 6.578], [3.348, 5.159, 8.156], [4.886, 7.396, 10.266], [7.209, 9.273, 7.604], [2.166, 7.961, 5.864], [10.25, 4.883, 11.99], [10.368, 8.639, 9.14], [6.082, 6.336, 15.84], [1.078, 0.036, 7.34], [4.611, 9.432, 7.448], [5.838, 8.989, 8.402], [5.655, 7.423, 8.791], [8.251, 7.844, 21.129], [9.035, 4.207, 17.269], [1.66, 4.323, 24.809], [5.447, 2.577, 19.388], [5.747, 1.18, 17.355], [4.099, 0.814, 24.859], [1.621, 2.381, 17.115], [0.011, 2.458, 15.944], [1.695, 2.576, 22.852], [8.586, 9.417, 19.142], [1.659, 0.823, 24.805], [6.912, 7.818, 24.81], [0.5, 0.823, 21.025], [5.537, 4.317, 23.336], [0.288, 4.32, 23.333], [8.205, 6.066, 24.433], [0.402, 6.135, 19.226], [6.952, 2.496, 20.755], [5.537, 6.144, 19.383], [1.793, 6.038, 20.782], [5.598, 9.59, 19.3], [4.102, 4.316, 24.86], [5.536, 0.815, 23.337], [9.35, 0.819, 24.861], [0.545, 7.72, 21.265], [1.697, 9.568, 22.851], [5.79, 7.851, 21.125], [9.352, 4.318, 24.859], [8.469, 6.143, 19.223], [3.127, 9.443, 19.005], [9.668, 2.571, 23.043], [3.04, 4.318, 20.837], [8.343, 3.825, 20.096], [8.203, 9.566, 24.435], [9.673, 9.571, 23.046], [4.42, 2.566, 23.046], [7.114, 9.663, 20.695], [2.882, 2.638, 18.896], [6.947, 6.068, 22.85], [9.671, 6.068, 23.04], [7.154, 9.361, 16.432], [4.428, 4.339, 19.376], [3.139, 7.904, 21.014], [9.658, 7.762, 19.746], [8.202, 2.568, 24.436], [4.422, 9.565, 23.043], [6.948, 9.562, 22.852], [6.911, 4.32, 24.806], [1.661, 7.817, 24.803], [4.17, 0.862, 18.852], [1.698, 6.065, 22.847], [5.547, 8.177, 15.985], [2.718, 5.815, 15.458], [4.422, 6.066, 23.043], [0.286, 0.822, 23.336], [8.338, 0.954, 20.506], [0.142, 2.55, 19.124], [5.93, 4.357, 21.202], [2.0, 9.621, 20.753], [1.728, 2.611, 20.642], [9.353, 7.816, 24.856], [3.048, 0.881, 20.682], [0.289, 7.817, 23.331], [5.54, 7.815, 23.336], [2.953, 6.065, 24.432], [2.952, 2.567, 24.434], [4.102, 7.815, 24.86], [7.045, 6.112, 20.708], [2.953, 9.564, 24.434], [6.945, 2.566, 22.853], [6.909, 0.817, 24.806], [1.991, 9.566, 16.63], [8.478, 1.112, 17.894], [2.351, 5.899, 17.335], [10.284, 4.994, 14.693], [4.455, 7.928, 19.508], [3.928, 4.805, 17.529], [3.074, 0.766, 17.154], [3.626, 8.416, 10.496], [1.037, 9.752, 14.913], [7.269, 0.681, 16.64], [1.171, 4.443, 17.638], [4.398, 10.311, 13.941], [5.702, 8.321, 13.924], [3.015, 6.371, 19.18], [1.622, 7.682, 17.134], [0.39, 7.487, 13.772], [9.724, 4.472, 18.898], [3.19, 0.967, 13.849], [5.902, 0.768, 21.277], [4.473, 7.786, 17.591], [7.378, 4.179, 15.136], [0.621, 0.462, 17.622], [9.897, 0.517, 19.2], [1.993, 9.148, 12.428], [0.53, 4.332, 21.132], [5.664, 0.521, 14.845], [9.204, 3.544, 15.177], [0.916, 5.717, 13.207], [9.196, 2.894, 13.355], [7.955, 1.64, 15.374]]}, "structure_after_r2SCAN": {"cell_angstrom": [10.5, 10.5, 30.0], "elements": "O O O Si O Si Si Si O O O O O O Si O Si Si O O O O O O Si O Si O O Si Si Si O Si O O O Si Si O O O O O O O O Si O O O Si O Si O O O O O O Si O Si O Si O Si O Si O Si O O O O O O O Hf O O O O O O Hf Hf Hf O Hf O Hf O O Hf O O O O O O O O O O Hf O O Hf O O O O Hf O Hf Hf O O O O Hf O Hf O O Hf O O O Hf Hf O O Hf Hf Hf Hf O Hf Hf O O Hf O Ta O Ta O O O O Mo O Mo O O O O Ta O O O O O Ta O O O Ta Ta O O", "tags": "10100011111111100111100011000101010111110011101110101110000000100111000011211211212212221111122212121121122211221111222221211221111121222221222111111111111111111111111111111", "positions_angstrom": [[5.105, 10.285, 12.2], [4.009, 0.845, 5.735], [0.803, 2.481, 11.764], [4.506, 9.771, 5.85], [3.148, 3.468, 6.202], [2.521, 4.906, 6.799], [3.582, 4.809, 9.708], [9.502, 2.916, 9.128], [5.759, 1.602, 10.478], [0.598, 2.615, 9.224], [0.534, 9.427, 19.443], [10.02, 9.766, 12.628], [2.218, 4.252, 10.357], [8.116, 8.081, 12.644], [3.263, 4.402, 14.776], [4.399, 2.02, 8.095], [7.486, 9.611, 6.041], [4.484, 2.195, 9.694], [2.814, 3.171, 15.686], [3.009, 1.774, 10.308], [7.688, 10.473, 11.547], [7.993, 0.663, 5.9], [10.472, 0.589, 6.284], [8.596, 8.468, 5.627], [6.169, 0.162, 11.044], [6.004, 7.581, 11.387], [9.773, 7.464, 6.183], [3.448, 8.718, 5.139], [9.188, 4.302, 8.312], [1.686, 2.72, 10.427], [3.411, 1.947, 6.798], [6.634, 7.466, 12.845], [0.634, 7.739, 5.293], [9.891, 3.288, 11.953], [2.069, 1.305, 7.456], [3.784, 9.178, 15.35], [2.022, 6.668, 11.898], [8.767, 9.255, 11.735], [2.214, 8.1, 11.17], [6.701, 5.933, 13.325], [2.666, 6.396, 6.091], [0.243, 10.16, 8.68], [9.169, 8.725, 10.235], [4.758, 3.749, 9.897], [2.337, 4.473, 13.437], [9.349, 5.873, 6.11], [5.872, 9.736, 9.784], [0.743, 9.085, 13.475], [1.144, 8.082, 9.959], [8.902, 1.745, 8.178], [4.846, 4.438, 14.475], [9.834, 4.478, 6.824], [4.172, 6.012, 10.532], [6.261, 5.197, 14.714], [8.949, 3.001, 10.65], [1.863, 9.152, 6.979], [10.144, 7.732, 7.76], [6.03, 9.548, 5.268], [9.42, 3.087, 6.018], [0.948, 4.583, 6.973], [9.185, 1.55, 6.578], [3.348, 5.159, 8.156], [4.896, 7.388, 10.264], [7.209, 9.273, 7.604], [2.166, 7.961, 5.864], [10.277, 4.898, 11.981], [10.377, 8.639, 9.132], [6.122, 6.363, 15.83], [1.078, 0.036, 7.34], [4.611, 9.432, 7.448], [5.838, 8.989, 8.402], [5.655, 7.423, 8.791], [8.321, 7.893, 21.13], [9.105, 4.232, 17.281], [1.748, 4.38, 24.798], [5.508, 2.632, 19.38], [5.822, 1.204, 17.357], [4.187, 0.871, 24.848], [1.677, 2.426, 17.098], [0.062, 2.492, 15.94], [1.784, 2.633, 22.841], [8.652, 9.457, 19.148], [1.747, 0.88, 24.794], [7.0, 7.874, 24.798], [0.572, 0.876, 21.02], [5.625, 4.374, 23.324], [0.377, 4.377, 23.322], [8.293, 6.123, 24.422], [0.484, 6.192, 19.209], [7.022, 2.552, 20.742], [5.612, 6.202, 19.376], [1.87, 6.096, 20.766], [5.67, 9.642, 19.309], [4.19, 4.373, 24.848], [5.625, 0.872, 23.326], [9.438, 0.876, 24.85], [0.622, 7.77, 21.254], [1.786, 9.625, 22.84], [5.863, 7.903, 21.112], [9.441, 4.375, 24.848], [8.547, 6.188, 19.233], [3.194, 9.506, 18.997], [9.756, 2.628, 23.032], [3.107, 4.371, 20.818], [8.421, 3.866, 20.094], [8.291, 9.623, 24.424], [9.761, 9.628, 23.034], [4.508, 2.623, 23.035], [7.189, 9.72, 20.681], [2.944, 2.686, 18.875], [7.035, 6.125, 22.839], [9.759, 6.125, 23.029], [7.227, 9.385, 16.388], [4.498, 4.396, 19.357], [3.218, 7.965, 21.009], [9.726, 7.81, 19.75], [8.29, 2.625, 24.425], [4.51, 9.622, 23.032], [7.036, 9.619, 22.841], [7.0, 4.377, 24.795], [1.749, 7.874, 24.792], [4.238, 0.924, 18.823], [1.786, 6.122, 22.836], [5.618, 8.202, 15.963], [2.769, 5.854, 15.442], [4.51, 6.123, 23.032], [0.374, 0.878, 23.325], [8.402, 1.02, 20.465], [0.206, 2.592, 19.117], [5.999, 4.416, 21.189], [2.072, 9.683, 20.738], [1.802, 2.662, 20.624], [9.441, 7.873, 24.845], [3.115, 0.944, 20.669], [0.377, 7.874, 23.32], [5.628, 7.872, 23.325], [3.041, 6.122, 24.42], [3.04, 2.624, 24.423], [4.19, 7.872, 24.849], [7.116, 6.164, 20.697], [3.041, 9.621, 24.422], [7.033, 2.623, 22.842], [6.997, 0.874, 24.795], [2.062, 9.614, 16.608], [8.566, 1.099, 17.839], [2.412, 5.944, 17.323], [10.32, 5.018, 14.686], [4.528, 7.983, 19.499], [3.996, 4.868, 17.517], [3.149, 0.816, 17.125], [3.651, 8.423, 10.493], [1.085, 9.776, 14.899], [7.326, 0.702, 16.6], [1.237, 4.486, 17.648], [4.454, 10.349, 13.938], [5.742, 8.326, 13.912], [3.092, 6.428, 19.172], [1.711, 7.736, 17.13], [0.425, 7.512, 13.767], [9.801, 4.521, 18.897], [3.263, 1.022, 13.847], [5.985, 0.823, 21.27], [4.553, 7.852, 17.583], [7.425, 4.212, 15.17], [0.702, 0.501, 17.618], [9.965, 0.563, 19.177], [2.01, 9.17, 12.408], [0.6, 4.389, 21.118], [5.739, 0.541, 14.839], [9.249, 3.57, 15.17], [0.943, 5.744, 13.184], [9.218, 2.927, 13.353], [7.999, 1.687, 15.352]]}, "run_times": ["melt and quench of 2 cells with the learned potential PET-MAD, 64 runs (173 atoms): 2,261 to 5,002 s each on 4 vCPUs (AMD EPYC, Intel Xeon).", "r²SCAN relaxation, 128 runs (173 atoms): 143 to 1,154 s each on 16 vCPUs (AMD EPYC, Intel Xeon).", "HSE06 single point, 4 runs (173 atoms): 465 to 1,065 s each on 16 vCPUs (AMD EPYC, Intel Xeon)."]}